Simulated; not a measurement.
{"formula": "CaFeAl4", "space_group": "Pmma", "property": "magnetic ground state among collinear orders", "method": {"name": "r²SCAN", "program": "dft", "known_error": "On metals of V to Ni other than oxides and halides in our tests, it told rightly whether a magnet has a net moment or is an antiferromagnet in 82 of 96, made strong magnets' net moments 14% too large on average, and gave moments to 13 of 22 that have no magnetic order. Its competing phases and elements may have used any of our builds. Put on one zero, their energies agreed within 0.13 meV per atom in nine of ten, but about one magnetic run in fifty ended in another state."}, "notes": ["The moments are spins alone, and a site's is that within a sphere whose radius is about 0.4 of its atom's shortest bond.", "r²SCAN puts the magnetic metals Cr, Fe and Co too low in energy beside many of their compounds, so one that has been made can seem unstable, most of all where that element is among its competing phases.", "Plain r²SCAN's moments in the antiferromagnetic metals that we tested were about right where the measured ones are large, but 1 to 2 μB too high where those are about 2 μB or less. Plain r²SCAN also gives moments, small or large, to many metals that have no magnetic order."], "caution": "Some of these results are doubtful; see the notes after them.", "values": {"magnetic_order": "antiferromagnetic", "kind_of_order_is_decided_in_this_method": true, "net_moment_μB_per_formula_unit": 0.0, "site_moments_μB": {"Fe": [1.57, -1.57]}, "list_of_orders": [{"order": "the ground state's order (spins opposed in none of the Fe–Fe pairs at 3.88 Å, all at 4.69 Å, none at 5.91 Å and all at 6.99 Å)", "energy_meV_per_magnetic_atom": -13.2}, {"order": "parallel spins", "energy_meV_per_magnetic_atom": 0}, {"order": "spins opposed in all of the Fe–Fe pairs at 3.88 Å, none at 4.69 Å, none at 5.91 Å and none at 6.99 Å", "energy_meV_per_magnetic_atom": 3.4}, {"order": "spins opposed in none of the Fe–Fe pairs at 3.88 Å, all at 4.69 Å, all at 5.91 Å and none at 6.99 Å", "energy_meV_per_magnetic_atom": 7.5}]}, "structure": {"cell": {"a": 7.865, "b": 3.877, "c": 6.998}, "sites": [["Ca", "2e", 0.25, 0, 0.3883], ["Fe", "2e", 0.25, 0, 0.8165], ["Al", "2a", 0, 0, 0], ["Al", "2f", 0.25, 0.5, 0.0491], ["Al", "4j", 0.0665, 0.5, 0.7048]], "relaxed_in": "r²SCAN", "starting_structure": "a calculated one from the Alexandria database"}, "ground_state": {"method": "r²SCAN", "program": "dft", "energy_above_hull_meV_per_atom": 49}, "notes_on_the_results": {"notes": ["By their coarse meshes of k-points, the list's energies can be several meV off.", "Spins are parallel out to 3.88 Å, and opposed in all of the Fe–Fe pairs at 4.70 Å and in none at 5.92 Å. The spins form (001) layers 2.6 to 4.4 Å apart, two up and two down.", "This is the lowest state found from 18 collinear starts. The list's distances and energies, per Fe, are from rougher runs with fewer k-points, on the structure relaxed from parallel spins. With the two compared states relaxed and with the full k-points, this state lies 11.7 meV per Fe below parallel spins. The list leaves out further states, from +11.1 up."]}}